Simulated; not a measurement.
{"formula": "Y2ScZn", "space_group": "P4mm", "property": "orbital make-up of the electronic states", "method": {"name": "r²SCAN, with Löwdin's projections of the states", "program": "our DFT code", "known_error": "In our tests on 61 crystals, our DFT code and VASP agreed within 0.05 eV on a centre and 1 point on a share nine times in ten, but another choice of orbitals often changes a share by 10 to 60% of itself, and typically moves a centre by 0.1 eV, or by 0.3 for an early metal's d and 0.7 for a metal's p."}, "notes": ["Our DFT code projects the states on free atoms' orbitals, made orthogonal by Löwdin's method, and our own script averages over energy, so counts and shares are approximate.", "A shell's centre is the mean energy of the middle 80% of its filled states, over all its element's atoms, and its marks are the means around their 10% and 90% points. Its count includes its share of the bonds, so a formally empty shell has one too.", "In our tests against measurement (in arXiv:1505.05245 and arXiv:2007.11150), r²SCAN put the d states of Zn and Cd 1.6 to 3.2 eV too high.", "Energies are from the Fermi level, and states are counted down to −17 eV. A shell may have gaps between its marks, so its centre is a mean and needn't be a level. Weight in a distant band can pull a mark far out, and the centre too.", "Densities of states are of both spins, and are converged to about 5%, except beside narrow peaks and in dips. Those at the Fermi level are averaged over about 0.1 eV, so beside a steep edge they take in its tail.", "The rest of the states lies in shells that aren't named, such as most elements' outer s, or in no orbital, as between the atoms. Most metals' empty p shells aren't projected on, so their neighbours' counts and shares take in part of that weight.", "The d shells of Y and Sc are wide enough to take in part of the neighbours' states, so their weight in the filled states and at the Fermi level can be too high."], "caution": "The crystal's structure or ground state is in some doubt; see the notes after the results.", "values": {"filled_shells": {"Y 4d": {"electrons_per_atom": 2.2, "centre_eV": -1.07, "lower_mark_eV": -2.9, "upper_mark_eV": -0.2}, "Sc 3d": {"electrons_per_atom": 1.9, "centre_eV": -1.11, "lower_mark_eV": -3.4, "upper_mark_eV": -0.2}, "Zn 3d": {"electrons_per_atom": 9.9, "centre_eV": -7.19, "lower_mark_eV": -7.3, "upper_mark_eV": -7.1}}, "states_at_the_fermi_level_per_eV_per_atom": 0.88, "mean_states_per_eV_per_atom_in_ranges_from_the_fermi_level": {"−1.5 to 0 eV": 0.94, "−0.3 to 0 eV": 0.91, "0 to 0.3 eV": 0.86, "0 to 1.5 eV": 1.09}, "shares_at_the_fermi_level_percent": {"Y 4d": 54, "Sc 3d": 26, "the rest": 19}, "states_at_the_fermi_level_per_eV_per_atom_of_its_element": {"Y 4d": 0.96, "Sc 3d": 0.91, "Zn 3d": 0.009}}, "structure": {"cell": {"a": 3.491, "c": 8.491}, "sites": [["Y", "1a", 0, 0, 0], ["Y", "1b", 0.5, 0.5, 0.3175], ["Sc", "1a", 0, 0, 0.6007], ["Zn", "1b", 0.5, 0.5, 0.7754]], "relaxed_in": "r²SCAN", "starting_structure": "a calculated one from the Alexandria database"}, "ground_state": {"method": "r²SCAN", "program": "our DFT code", "energy_above_hull_meV_per_atom": 58, "magnetic_order": "antiferromagnetic"}, "notes_on_the_results": {"notes": ["Within 1.5 eV of the Fermi level the density of states, per eV and atom and averaged over about 0.1 eV, is highest (1.66) at +1.00 eV. Within 1.5 eV of the Fermi level it is lowest (0.73) at −1.20 eV.", "The remaining notes are on the crystal's structure and ground state.", "DFT often gives a metal weak moments that the real one lacks, so this one's may not be real.", "In its magnetic order, a distortion strains the crystal by up to 0.3%, which is averaged out in the structure that is given."]}, "run_times": {"this_property": ["Our DFT code, r²SCAN single point with density of states (8 atoms, 980 k-points, 1,520-point k-mesh for the density of states, spin-polarised): 7.7 min on 16 vCPUs (Intel Xeon)."]}}